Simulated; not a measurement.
{"formula": "Li2FePuO6", "space_group": "R3", "property": "effective masses", "method": {"name": "r²SCAN+U without spin–orbit coupling or phonons, as the bare bands' conductivity masses, averaged over each edge's carriers at 300 K", "program": "The DFT code and BoltzTraP2 26.3.1"}, "notes": ["A carrier's mass is the harmonic mean over directions.", "The distance to the next band is the least at one k-point, among the states within 0.1 eV of the edge.", "A density-of-states mass is that of one band with both spins which would hold as many carriers.", "The moments are held in their order, which a real crystal may have lost at 300 K. Another order, even of nearly the same energy, can halve or double a heavy mass.", "These masses can depend strongly on the U, and with the same U two codes differed by a quarter in one of our tests. Real carriers in such a crystal may hop as small polarons, which are left out.", "In reality an actinide's 5f bands are much changed by spin–orbit coupling and by correlation, which are left out, so the figures for any edge that is made of them are only a rough guide.", "Coordinates of k are in the reciprocal axes of the conventional cell.", "The remaining notes are on the crystal's structure and ground state.", "A partly filled 5f shell has several states in r²SCAN, and a calculation can end in one that is up to 0.1 eV per atom above the lowest, with another gap and another ranking of the magnetic orders.", "r²SCAN puts the filled 5f levels of plutonium too high and the empty ones too low, so the real gap may be much wider than r²SCAN's, as it was by 1.5 to 2 eV in our tests of three dioxides.", "r²SCAN+U can choose the wrong magnetic order, or give one to a crystal that really has none."], "caution": "Some of these results are doubtful; see the notes after them.", "values": {"electron_mass_mₑ": 2.7, "electron_masses_by_direction_mₑ": {"in the ab plane": 2.8, "along c": 2.5}, "electron_density_of_states_mass_mₑ": 1.6, "effective_density_of_conduction_states_at_300_K_per_cm3": 5.1e+19, "conduction_bottom_at": "zone-boundary point k = (0, 0, 1.5)", "distance_to_the_next_conduction_band_of_its_spin_eV": 0.3, "distance_to_the_conduction_bottom_of_the_other_spin_eV": 0.25, "hole_mass_mₑ": 3.4, "hole_masses_by_direction_mₑ": {"in the ab plane": 4.6, "along c": 2.3}, "hole_density_of_states_mass_mₑ": 5.4, "effective_density_of_valence_states_at_300_K_per_cm3": 3.2e+20, "valence_top_at": "zone-boundary point k = (0.5, 0, 0.5)", "distance_to_the_next_valence_band_of_its_spin_eV": 0.0, "distance_to_the_valence_top_of_the_other_spin_eV": 0.3}, "structure": {"cell": {"a": 5.169, "c": 13.836}, "sites": [["Li", "3a", 0, 0, 0], ["Li", "3a", 0, 0, 0.4909], ["Fe", "3a", 0, 0, 0.21], ["Pu", "3a", 0, 0, 0.7071], ["O", "9b", 0.041, 0.3433, 0.286], ["O", "9b", 0.044, 0.6991, 0.7853]], "relaxed_in": "r²SCAN+U (U = 2.5 eV on Fe)", "starting_structure": "a calculated one from the Alexandria database"}, "ground_state": {"method": "r²SCAN+U", "program": "dft", "energy_above_hull_meV_per_atom": 41, "magnetic_order": "ferromagnetic"}, "notes_on_the_results": {"notes": ["HSE06 puts the valence top at zone-boundary point k = (0, 0.5, 1), so the holes' masses may differ from these.", "The gap of these bands, 1.33 eV, is well under HSE06's, 2.27, so their edges may be other states than the real ones, or have other shapes.", "The remaining notes are on the crystal's structure and ground state.", "The ground state's moments on plutonium are the spins alone, without the orbital moments that spin–orbit coupling brings. The real moments on plutonium, and their order, may be quite different, or they may vanish."], "on_the_method": {"known_error": "We have no test on magnets or on bands as narrow as its holes', whose masses depend strongly on the functional and the U, and whose real carriers often hop as small polarons."}}, "run_times": {"this_property": ["r²SCAN+U single point with band energies, 5 runs (10 atoms, 8×8×8 k-mesh, spin-polarised): from 33 s (bands at 78 k-points) to 71 s (bands at 320 k-points) on 16 vCPUs (Intel Xeon), summing to 4.7 min.", "BoltzTraP2, band interpolation and Boltzmann transport (10 atoms, 8 bands, 604 irreducible k-points): 13 s on 4 vCPUs (AMD EPYC).", "Together these used 76 vCPU-minutes."]}}